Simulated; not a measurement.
{"formula": "NbN", "space_group": "Fm-3m", "property": "the elastic constants, and the bulk, shear and Young's moduli", "method": {"name": "small strains, starting from the crystal as relaxed in rVV10", "program": "VASP 6.6.1", "run_in": "rVV10", "as_run": ["VASP strained the relaxed crystal, in rVV10."], "in_general": "The cell is strained slightly along each independent direction, its atoms are relaxed, and the elastic constants are read from the stresses, in the ground state's own method and magnetic order. The moduli are Hill's means for a dense polycrystal at 0 K. They say how a perfect crystal gives at first, and nothing of when it yields or breaks. Our DFT code, VASP or ABINIT gives the forces and stresses, and our own scripts fit the constants to them. Outside our DFT code they also relax the atoms, and they correct VASP's stress for its cutoff."}, "notes": ["VASP strained the relaxed crystal, in rVV10."], "caution": "Some of these results are doubtful; see the notes after them.", "values": {"bulk_modulus_in_GPa": 292, "shear_modulus_in_GPa": 115, "Young's_modulus_in_GPa": 306}, "structure": {"cell": {"a": 4.462}, "sites": [["Nb", "4a", 0, 0, 0], ["N", "4b", 0.5, 0.5, 0.5]], "relaxed_in": "rVV10", "starting_structure": "a measured one from the Crystallography Open Database"}, "notes_on_the_results": {"notes": ["Elastic constants in GPa (atoms relaxed under strains of about 2%): C₁₁ = 626, C₁₂ = 126, C₄₄ = 64.6.", "A polycrystal, by Hill's mean: bulk modulus 292 GPa, shear modulus 115 GPa, Young's modulus 306 GPa, Poisson's ratio 0.33. The crystal is so anisotropic that the mean is only a rough guide, since Reuss's and Voigt's bounds put the shear modulus between 91.8 and 139 GPa."]}, "run_times": {"this_calculation": ["The learned potential PET-OMat, finite-difference Hessian to precondition DFT's relaxation, 2 runs (2 atoms): 1 s each on 4 vCPUs (AMD EPYC).", "VASP, rVV10 relaxation in a fixed cell for the elastic constants, 2 runs (2 atoms, 26×26×26 k-mesh, 1 step): 88 s to 2.3 min each on 16 vCPUs.", "Together these used 61 vCPU-minutes."]}}